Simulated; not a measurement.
{"film": "amorphous In–Ga–Zn oxide (In:Ga:Zn = 1:1:2)", "defect": "an oxygen vacancy", "method": "Plane-wave PAW DFT in VASP 6.6.1, with the potentials In_d, Ga_d_GW, Zn, O and H, at 450 eV, in a periodic amorphous cell of about 72 metal atoms, made self-consistent at the one k-point (¼, ¼, ¼). Each run begins with a rough one in PBEsol, which in a charged cell gives a BRMIX warning, as it starts from neutral atoms. Every run is a single point at a structure that r²SCAN relaxed in our DFT code, in a cell that a learned potential had quenched. A defect's structure is a minimum from a search about one site. It needn't be the lowest there, nor its charge the stable one. The cell has one defect for about 100 O, and a uniform background cancels any charge. Its O are matched to the perfect film's by the least movement, which also names any vacant site, and a distance from the defect is from the nearest of that site and its H. r²SCAN and LAK are meta-GGAs, and HSE06 is a screened hybrid. A quadrupole coupling, as NMR sees it, is C_Q = eQV_zz/h, where V_zz is the largest principal value in size of the electric field gradient at the nucleus, with the atoms at rest and no spin. η is that tensor's asymmetry, from 0 to 1, and near 1 the sign of C_Q means little. Q is 2.85783 for ²H, −25.58 for ¹⁷O, 772 for ¹¹⁵In, 107 for ⁷¹Ga and 122 for ⁶⁷Zn, in mb (Pyykkö, Mol. Phys. 116, 1328, 2018), the last good to 8%. The cores are frozen, so their polarisation is left out. The atoms described are any H, any hydroxyl's O, the nearest metal to any H on metal and, where electrons are trapped, the nearby metal or pair of metals whose spheres gain most s electrons in r²SCAN. Beside an H, those must also match the metals that hold the electrons in our DFT code. If that leaves no O or no metal, the most changed one is added, which is that within 4 Å whose 1s level the defect moves most, up or down. In, Ga and Zn count as bonded to O within 2.65, 2.35 and 2.5 Å, and to H within 2.45, 2.2 and 2.25, and H to O within 1.3.", "film's_making": "The film is modelled by 8 cubic, periodic and stoichiometric cells of 162 atoms, with no surface and no hydrogen of their own. A learned potential cooled each from a melt, at 30 K/ps from 1,900 to 700 K, at no pressure. Most compositions were cooled more slowly, but those like this one then tend to crystallise. r²SCAN relaxed the cells to zero pressure, though a cube keeps a shear stress of about 1 GPa, and aged them: it put a vacancy (neutral, and +2) or a proton at each O, or a hydride beside each metal atom, relaxed, undid that and relaxed again, and kept any form that was over 0.04 eV lower with no O–O or metal–metal bond. A wider search can still find lower ones. A sputtered or ALD film isn't made so, and its structure may differ.", "known_errors": "Against PySCF's r²SCAN with all electrons in 11 small molecules, the gradients at In, Ga and Zn were on average 10 to 12% too small with the usual potentials, and 2 to 4% with semicore ones, which free the next s and p shells. With either they were about 4% too small at O, and 3% too large at H. In four cells of amorphous InGaZnO₄, semicore potentials raised In's by 10%, Ga's by 9% and Zn's by 4%. No value here is corrected for that. In five defects' cells with the usual potentials, a cutoff of 600 eV or four k-points moved an element's in r²SCAN by under 1% on average. No larger cell was tried, and no second code has repeated a film.", "lab_check": "Against seven measured couplings of Zn, Ga and O in crystalline oxides and hydroxides, r²SCAN's median miss was 20%, which misses our bar of 15%, LAK's 20% and HSE06's 18%. r²SCAN's were 20 to 26% too small at three Ga, 43% at the one Zn, and up to 17% too large at three O. With semicore potentials, which we tried afterwards, its median miss was 18%. We found none at In or H, or in a film.", "series": "Quadrupole couplings: oxygen vacancies in amorphous In–Ga–Zn oxide (In:Ga:Zn = 1:1:2)", "cell": {"name": "cell 1, site 73", "atoms_with_no_defect": "In18 Ga18 Zn36 O90", "side_Å": 12.81, "film's_density_g/cm³": 5.67}, "charge": "+2", "metals_about_the_vacant_site_in_the_perfect_film": "In2Zn2", "atoms_within_4_Å_of_the_defect_or_described_below,_by_their_numbers_in_this_cell,_xyz_in_Å": "the vacant site: 0.00 0.00 0.00; Zn 56: -0.17 -0.96 1.88; In 11: -1.36 -0.94 -1.34; O 74: -1.79 -1.01 0.77; O 81: -0.59 0.84 2.33; In 16: 0.03 2.40 0.85; O 142: 1.36 -1.88 1.37; Zn 65: 2.53 -0.29 1.00; O 159: 2.13 1.67 1.13; O 133: -0.02 2.65 -1.28; O 156: -0.32 -0.12 -2.98; O 102: 0.04 -2.65 -1.80; Zn 52: -2.53 0.37 2.16; O 150: 3.30 -0.32 -0.77; Zn 55: 0.28 1.76 -2.92; O 103: -2.66 0.69 -2.06; O 83: -2.10 2.76 0.48; In 1: 1.21 -3.45 -0.13; Zn 61: 0.69 -1.69 -3.52; O 97: -2.95 -2.25 -1.50", "nuclei": [{"nucleus": "¹⁷O of atom 81", "is": "the most changed O within 4 Å", "neighbours_(and_how_many_O_each_metal_has)": "Zn at 1.90 Å (3 O), Zn at 1.98 Å (4 O), Zn at 2.00 Å (4 O), In at 2.24 Å (6 O)", "from_the_defect_Å": 2.55, "in_the_perfect_film": "Zn at 1.94 Å (4 O), Zn at 1.94 Å (4 O), Zn at 2.00 Å (4 O), In at 2.25 Å (5 O)", "moved_from_there_Å": 0.27, "in_the_perfect_film_in_r²SCAN": {"C_Q_MHz": 0.95, "η": 0.83}, "C_Q_MHz": {"r²SCAN": -1.57, "LAK": -1.43, "HSE06": -1.66}, "η": {"r²SCAN": 0.96, "LAK": 0.97, "HSE06": 0.94}}, {"nucleus": "⁶⁷Zn of atom 56", "is": "the most changed metal within 4 Å", "neighbours": "O at 1.86, 1.90 and 1.96 Å; nearest metal Zn at 2.72 Å", "from_the_defect_Å": 2.11, "in_the_perfect_film": "O at 1.93, 1.94, 2.00 and 2.07 Å; nearest metal Zn at 2.78 Å", "moved_from_there_Å": 0.28, "in_the_perfect_film_in_r²SCAN": {"C_Q_MHz": 26.5, "η": 0.86}, "C_Q_MHz": {"r²SCAN": 45.9, "LAK": 46.6, "HSE06": 46.7}, "η": {"r²SCAN": 0.63, "LAK": 0.61, "HSE06": 0.68}}], "other_atoms_within_4_Å": {"columns": "the atom (and its neighbours), its distance from the defect in Å, C_Q in MHz in the perfect film in r²SCAN, the same here in r²SCAN, LAK and HSE06, and η here in r²SCAN", "rows": ["In 11 (5 O) 2.13 -177 -231 -228 -246 0.51", "O 74 (InZn3, was Zn4) 2.20 2.10 4.06 3.76 4.28 0.84", "In 16 (6 O, was 5 O) 2.55 212 222 220 235 0.65", "O 142 (InZn3) 2.70 -1.46 -2.05 -1.88 -2.24 0.60", "Zn 65 (4 O) 2.74 23.5 24.7 25.3 25.1 0.18", "O 159 (InZn2) 2.93 4.36 4.84 4.49 5.10 0.27", "O 133 (InZn3) 2.95 -3.15 -3.44 -3.20 -3.65 0.40", "O 156 (In2Zn2) 3.00 -1.23 -1.73 -1.61 -1.84 0.75", "O 102 (In2GaZn) 3.20 4.07 3.97 3.80 4.10 0.28", "Zn 52 (4 O) 3.34 -22.6 -25.9 -26.2 -27.0 0.44", "O 150 (GaZn2) 3.40 4.63 4.85 4.36 5.09 0.60", "Zn 55 (4 O) 3.42 28.7 28.2 28.8 28.8 0.70", "O 103 (In2Ga, was In2GaZn) 3.43 -2.29 2.52 2.43 2.63 0.73", "O 83 (InGaZn) 3.50 4.70 4.90 4.57 5.13 0.64", "In 1 (5 O, was 6 O) 3.66 -158 -150 -147 -157 0.61", "Zn 61 (4 O) 3.97 -15.3 -18.6 -18.9 -19.5 0.43", "O 97 (InGaZn2) 4.00 4.41 3.27 3.06 3.41 0.32"]}, "run_times": ["r²SCAN ground state, with core levels and field gradients, in VASP, 2 runs (161 to 162 atoms): 581 to 639 s each on 16 vCPUs (AMD EPYC).", "LAK ground state, with core levels and field gradients, in VASP (161 atoms): 704 s on 16 vCPUs (AMD EPYC).", "HSE06 ground state, with core levels and field gradients, in VASP (161 atoms): 2,934 s on 16 vCPUs (Intel Xeon)."]}